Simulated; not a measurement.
{"formula": "Tl2Cu3(SeO3)4", "space_group": "P-1", "property": "altermagnetism and spin splitting", "method": {"name": "r²SCAN+U (U = 3 eV on Cu)", "program": "dft", "known_error": "Its classing of a given order agreed with a second analysis for all 137 antiferromagnets in our tests, so it is as sure as the calculated order and structure."}, "notes": ["The values leave out spin–orbit coupling.", "The remaining notes are on the crystal's structure and ground state.", "In our tests on ten oxides and oxychlorides of divalent Cu, the gap in r²SCAN with a U missed measured ones by 0.4 eV on average, and was from 1.0 too narrow to 0.4 too wide.", "r²SCAN+U can choose the wrong magnetic order, or give one to a crystal that really has none.", "Where Cu is beyond divalent, the gap and the moments can be false: r²SCAN with a U gave both to LaCuO₃, whose films are paramagnetic metals (Wang et al., arXiv:2504.07369, 2025)."], "structure": {"cell": {"a": 5.439, "b": 7.677, "c": 8.408, "alpha": 101.61, "beta": 108.04, "gamma": 92.25}, "sites": [["Tl", "2i", 0.131, 0.5563, 0.261], ["Cu", "1a", 0, 0, 0], ["Cu", "2i", 0.3894, 0.7588, 0.7603], ["Se", "2i", 0.1987, 0.1403, 0.4273], ["Se", "2i", 0.4317, 0.1781, 0.8837], ["O", "2i", 0.0399, 0.7184, 0.5965], ["O", "2i", 0.109, 0.9805, 0.2415], ["O", "2i", 0.2671, 0.7707, 0.9562], ["O", "2i", 0.28, 0.199, 0.0454], ["O", "2i", 0.3771, 0.3566, 0.8032], ["O", "2i", 0.4532, 0.2708, 0.4176]], "relaxed_in": "r²SCAN+U (U = 3 eV on Cu)", "starting_structure": "a guess, made by putting other elements into another crystal's structure, and relaxing or resizing it with learned potentials"}, "values": {"is_altermagnet": false, "largest_spin_moment_within_a_sphere_μB": 0.73}, "ground_state": {"method": "r²SCAN+U", "program": "dft", "energy_above_hull_meV_per_atom": 1, "magnetic_order": "antiferromagnetic"}, "notes_on_the_results": {"notes": ["In the calculated order, spins are parallel out to 3.52 Å, and opposed in all of the Cu1–Cu2 pairs at 3.66 Å and in all of the Cu2–Cu2 pairs at 4.70 Å. An element's sites are numbered as they come in the structure. The real crystal's pattern can be another.", "It isn't an altermagnet, since a translation takes one spin's atoms to the other's, which makes the two spins' bands the same at every k-point. None of the orders that were searched is one."]}}